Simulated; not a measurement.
{"formula": "CsTiF4", "space_group": "P4/nmm", "property": "magnetic ordering temperature, exchange couplings and magnons", "method": {"name": "r²SCAN+U (U = 1.4 eV on Ti) fit to collinear orders' energies, with a classical Monte Carlo", "program": "The DFT code and UppASD 6.0.2", "known_error": "On oxides and fluorides with a U it was mostly too low, and came within a quarter of the measured ordering temperature for 7 of 9 in our first test but only 1 of 11 in a second, where it gave 0.1 to 2 times the measured one, and it was far too high for a ferromagnetic iodide."}, "notes": ["These values belong to the calculated collinear order, which may well not be the real one, and another order would have others.", "The couplings are from the energies of collinear orders, with the relaxed crystal held. 13 runs were made, in cells of up to 48 atoms. The k-meshes have 12 to 24 points.", "The Curie–Weiss temperature is much rougher than an ordering temperature, and can have the wrong sign where couplings compete.", "A coupling's neighbours are the number of such pairs that an atom of its first site has, on average.", "With the same couplings, quantum spins S would have mean-field and Curie–Weiss temperatures (S + 1)/S times as large as these classical ones.", "With a U the couplings and magnons may still be too strong. Classical spins order too low, which can hide that in the temperature.", "The remaining notes are on the crystal's structure and ground state.", "In our tests on five chlorides and bromides, the gap in r²SCAN with a U was up to 1.5 eV too narrow. We have tested no fluoride, whose gap may be several eV too narrow.", "r²SCAN+U can choose the wrong magnetic order, or give one to a crystal that really has none.", "A U can give moments to a compound with one d electron that really has none, as it does the metal SrVO₃, and VO₂, whose ions really pair."], "caution": "Some of these results are doubtful; see the notes after them.", "structure": {"origin_choice": 2, "cell": {"a": 7.994, "c": 6.478}, "sites": [["Cs", "2a", 0.75, 0.25, 0], ["Cs", "2c", 0.25, 0.25, 0.0618], ["Ti", "4e", 0, 0, 0.5], ["F", "8i", 0.25, 0.5047, 0.4389], ["F", "8j", 0.0369, 0.0369, 0.7848]], "relaxed_in": "r²SCAN+U (U = 1.4 eV on Ti)", "starting_structure": "a measured one from the Crystallography Open Database"}, "values": {"neel_temperature_K": 27, "mean_field_temperature_K": 67, "curie_weiss_temperature_K": -67, "model_keeps_the_order": true, "magnon_bandwidth_meV": 34, "fastest_magnon_speed_km_per_s": 15, "mean_spins_with_what_they_induce_μB": {"Ti": 1.0}, "chief_couplings": [{"pair": "Ti–Ti", "distance_Å": 4.0, "neighbours": 4, "spins": "opposed", "J_meV": -4.33}, {"pair": "Ti–Ti", "distance_Å": 5.65, "neighbours": 4, "spins": "parallel", "J_meV": -0.02}, {"pair": "Ti–Ti", "distance_Å": 6.48, "neighbours": 2, "spins": "parallel", "J_meV": 0.0}, {"pair": "Ti–Ti", "distance_Å": 7.99, "neighbours": 4, "spins": "parallel", "J_meV": -0.01}]}, "ground_state": {"method": "r²SCAN+U", "program": "dft", "energy_above_hull_meV_per_atom": 0, "magnetic_order": "antiferromagnetic"}, "notes_on_the_results": {"notes": ["They are fitted to E = −Σ J e·e over pairs of unit vectors, so a positive J favours parallel spins. There are 6 couplings, out to 8.0 Å, which take in those of longer bonds. Of the couplings, 1 is too small to tell from none, and taken as none. The fit misses the energies by 0.00 meV per spin, where those energies span 17 meV per spin.", "All of one atom's couplings add up to: Ti +17.2 meV. In such a sum each counts as positive where it favours this order. In the model, parallel spins lie 17 meV per spin above this order, with the structure held.", "This order isn't quite stable in the model, but cooling it in UppASD finds nothing that is lower by a thousandth of its energy.", "In one direction its order has next to no stiffness, since its layers or chains are hardly coupled or since couplings cancel, and a lone layer or chain of such spins never quite orders. So the Monte Carlo's figure is only an estimate: the temperature at which the order spreads across the finite sample that was simulated, or across one of its layers. Whether and where the real crystal orders would depend on its anisotropy and on quantum fluctuations, which are left out.", "The magnons are from linear spin-wave theory without anisotropy. The long waves' speed in the slowest direction couldn't be settled."]}, "run_times": {"this_property": ["r²SCAN+U single point, 3 runs (24 atoms, 24 k-points, spin-polarised): 28 to 35 s each on 4 vCPUs (AMD EPYC), summing to 92 s.", "r²SCAN+U single point, 10 runs (48 atoms, spin-polarised): from 17 s (18 k-points) to 35 s (12 k-points) on 16 vCPUs (AMD EPYC), summing to 3.8 min.", "UppASD, classical Heisenberg Monte Carlo temperature scan with the model's ground state and spin waves (4 spins and 28 couplings per cell, supercells of some thousands of spins): 62 s on 16 vCPUs (AMD EPYC).", "Together these used 83 vCPU-minutes."]}}